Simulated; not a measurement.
{"material": "amorphous SiO₂/largely crystalline HfO₂ with an oxide layer of 75% In and 25% Ti", "family": "dipole layers between amorphous silica and largely crystalline hafnia", "design": {"dopant": "In", "codopant": "Ti", "share": 25}, "added_cations_1e14_per_cm2": {"In": 5.44, "Ti": 1.81}, "method": "Learned potentials made this structure. NEP89 quenched the two films, and PET-MAD relaxed them, and then, with every mass set to 25 u, melted the middle of the stack at 5000 K, held it at 3200 K for 4.5 ps, cooled it to 1400 K in 9 ps and then to 100 K, and relaxed it. r²SCAN at 500 eV (PAW, Γ point, dipole correction) then relaxed it for up to 12 steps, towards 0.12 eV/Å. Atoms tagged 0 stayed where the potentials put them, and those tagged 2 moved as one body. The undoped stacks' and crystalline oxides' values were calculated beforehand in the DFT code, with the same PAW files. A threshold shift is the vacuum step of a blank, which is the same stack with a layer of HfO₂, less this stack's.", "check_against_measurements": "This method missed its check: for six elements, differences between mean shifts were 0.32 V off, where 0.25 was allowed and predicting no change gives 0.44. That supports a large change's direction, and not its size. The other quantities are unchecked. No measured shift was compared for In. Measured with Ti alone, in other stacks: about +0.25 V for 1 nm of its oxide (Maeng et al., Applied Physics Letters 96, 082905, 2010).", "limits": "There is no silicon channel, gate metal or fixed charge, and the layer was put at the interface by hand. The potentials have no explicit long-range electrostatics. PET-MAD's energies favour large dipoles more than r²SCAN's do, so it probably exaggerates differences between layers. The slab's free faces can set its gap. The melt's height is fixed by an assumed volume for each oxide, which the added thickness mostly repeats.", "note": "This is one small glass. Its step scatters from glass to glass by 0.6 to 1.2 V, depending on the layer, so only the mean of many is a prediction. A state's shares are as the DFT code divides it among the atoms, and another division would give other shares.", "zero_of_the_shifts": "The blank only adds HfO₂ to HfO₂, which should shift nothing, yet its vacuum step lies 0.26 ± 0.05 V from that of the stack with no layer, for an unknown cause. So the zero of these shifts is unsure by about that much, and those from the blank were mostly more negative than the measured ones. This layer's mean shift is negative from the blank and positive from the stack with no layer, so the calculation doesn't show which way it moves a threshold.", "threshold_shift_of_all_cells_V": {"mean": -0.043, "standard_error": 0.065, "cells": 127, "mean_from_the_stack_with_no_layer": 0.22}, "r2SCAN": {"vacuum_step_hafnia_less_silica_eV": -1.571, "slab_gap_eV": 2.89, "highest_filled_state_shares": {"Si": 0.0, "O": 0.95, "Hf": 0.0, "Ti": 0.0, "In": 0.04}, "lowest_empty_state_shares": {"Si": 0.01, "O": 0.39, "Hf": 0.03, "Ti": 0.32, "In": 0.25}, "threshold_shift_V": 0.304, "largest_force_left_eV_per_angstrom": 0.381, "dopants": {"In": {"effective_coordination_number": 4.25, "oxygen_bond_angstrom": 2.099, "share_of_its_oxygens_on_Si": 0.43, "share_of_its_oxygens_on_Hf": 0.61}, "Ti": {"effective_coordination_number": 4.29, "oxygen_bond_angstrom": 1.874, "share_of_its_oxygens_on_Si": 0.33, "share_of_its_oxygens_on_Hf": 0.67}}, "Si_O_Si_bridges": 40, "oxygens_on_one_Si": 17, "O_O_bonds": 0}, "structure_from_the_learned_potentials": {"cell_angstrom": [10.5, 10.5, 29.0], "elements": "Si O Si O O O O O O Si O O Si O O O Si O O O Si O O O Si O O O O O Si O Si Si Si Si Si Si O O O O O Si Si O O O Si O O Si O Si Si O O Si O Si O O O O Si O O O O O Si O O O O Hf O O O O Hf O O Hf O Hf Hf O O O O O Hf O Hf O Hf O Hf Hf Hf O Hf O Hf O Hf O Hf O O Hf O O Hf O Hf O O O O O O Hf Hf Hf Hf O O O O Hf O O O O O O O O O Hf O O O O O O O O O O Ti In O In In O O O Ti In In In O", "tags": "110101100111101110000000111110101111000111001001001010011001101110010001122221121222121211112112111212122211222112112211121112211222222211112212111111111111111111111", "positions_angstrom": [[7.982, 7.346, 9.474], [5.556, 0.915, 14.173], [9.562, 9.841, 6.509], [8.869, 9.489, 11.867], [8.583, 8.67, 5.901], [2.812, 4.157, 17.535], [7.917, 1.234, 12.879], [3.155, 3.699, 8.065], [9.185, 4.072, 5.805], [3.624, 5.597, 11.504], [1.381, 10.291, 9.812], [9.431, 9.094, 17.483], [5.349, 1.314, 9.605], [2.905, 9.26, 7.797], [3.238, 8.622, 10.304], [9.588, 3.898, 9.937], [2.85, 9.853, 9.299], [1.441, 1.63, 7.5], [7.373, 2.01, 5.984], [2.531, 6.176, 7.514], [7.741, 3.559, 6.436], [5.068, 5.57, 7.794], [2.299, 7.861, 5.574], [6.284, 1.317, 8.256], [10.461, 2.782, 10.702], [0.207, 3.148, 12.243], [6.382, 9.641, 12.729], [5.107, 4.958, 11.732], [7.78, 5.76, 9.316], [8.574, 0.166, 7.526], [2.89, 8.972, 15.916], [7.752, 3.458, 8.091], [2.896, 8.433, 11.867], [8.085, 4.206, 9.491], [5.712, 3.548, 11.234], [6.314, 0.822, 12.645], [7.122, 0.737, 6.999], [2.515, 6.272, 5.897], [0.587, 4.054, 7.52], [9.643, 1.328, 10.798], [0.444, 6.873, 16.344], [3.419, 5.665, 9.9], [2.121, 0.061, 5.596], [1.067, 1.28, 5.931], [7.417, 8.542, 12.214], [4.037, 5.784, 5.42], [10.129, 0.573, 5.597], [1.321, 2.778, 9.801], [3.575, 5.255, 8.349], [0.416, 9.106, 7.021], [7.231, 3.672, 10.758], [7.108, 8.424, 6.6], [9.556, 7.63, 9.583], [5.492, 5.781, 6.234], [1.964, 9.177, 6.471], [3.969, 0.514, 9.364], [3.176, 9.844, 12.649], [1.657, 3.068, 8.236], [7.347, 8.009, 8.16], [9.224, 0.607, 12.208], [4.918, 2.856, 10.0], [6.373, 9.893, 6.441], [1.271, 8.215, 12.21], [2.508, 4.685, 12.18], [8.674, 9.149, 15.988], [0.985, 2.749, 5.222], [1.237, 5.369, 5.349], [6.097, 0.786, 10.952], [6.233, 7.219, 5.968], [6.572, 4.59, 5.908], [0.334, 4.105, 5.919], [5.622, 2.604, 12.574], [7.688, 10.435, 15.912], [2.442, 8.124, 21.958], [0.679, 3.191, 23.773], [4.191, 7.01, 22.244], [5.937, 5.604, 21.758], [0.849, 6.718, 19.954], [4.179, 1.522, 20.061], [7.695, 0.384, 23.709], [6.092, 0.177, 19.669], [4.187, 3.195, 23.771], [0.686, 0.382, 23.715], [4.185, 1.76, 22.246], [9.758, 1.582, 17.973], [0.691, 7.008, 22.251], [9.412, 5.252, 19.715], [7.683, 3.194, 23.768], [4.672, 2.248, 16.212], [7.673, 6.763, 20.186], [0.725, 1.46, 20.208], [4.399, 4.196, 19.471], [9.434, 4.343, 23.346], [7.638, 7.88, 16.297], [6.084, 5.325, 19.724], [2.43, 0.347, 21.761], [9.471, 0.468, 19.512], [1.834, 9.882, 15.07], [5.788, 0.392, 16.17], [2.433, 4.342, 23.346], [2.297, 0.215, 19.66], [5.935, 2.875, 21.951], [0.593, 7.815, 18.167], [4.184, 5.634, 23.712], [0.681, 1.757, 22.244], [4.198, 8.443, 23.772], [7.657, 7.943, 18.427], [2.693, 6.615, 17.966], [5.936, 4.344, 23.34], [7.691, 8.443, 23.77], [5.942, 8.127, 21.949], [4.28, 8.01, 18.516], [4.113, 6.729, 20.114], [9.434, 5.603, 21.765], [2.493, 5.296, 19.468], [7.516, 7.359, 13.284], [9.444, 9.596, 23.342], [9.445, 8.125, 21.957], [7.727, 4.293, 19.367], [2.446, 1.485, 18.056], [5.94, 9.23, 18.094], [0.696, 8.44, 23.778], [0.273, 5.709, 13.873], [4.138, 2.566, 18.201], [1.306, 4.015, 13.622], [7.686, 1.759, 22.24], [5.944, 9.592, 23.341], [2.71, 7.479, 15.238], [0.654, 9.512, 19.391], [5.939, 0.351, 21.758], [7.682, 5.636, 23.718], [7.691, 7.01, 22.245], [4.188, 0.384, 23.714], [2.432, 2.871, 21.961], [9.44, 0.35, 21.754], [2.428, 5.599, 21.762], [9.324, 6.618, 18.292], [7.762, 4.936, 15.53], [2.45, 8.979, 17.504], [7.886, 9.509, 19.647], [0.685, 5.632, 23.723], [2.443, 9.593, 23.346], [7.676, 1.435, 20.153], [9.433, 2.878, 21.952], [4.005, 9.484, 19.771], [5.951, 6.71, 18.292], [0.472, 3.64, 15.642], [3.107, 4.45, 14.761], [4.417, 9.449, 15.932], [0.147, 0.453, 12.998], [7.152, 7.916, 10.747], [3.667, 7.062, 12.25], [1.878, 0.346, 13.5], [9.691, 5.302, 15.721], [5.82, 1.318, 18.046], [0.078, 8.975, 10.575], [0.675, 7.685, 14.306], [9.6, 8.925, 14.72], [0.627, 4.28, 19.133], [2.432, 2.028, 13.76], [3.211, 5.665, 16.119], [0.818, 2.808, 17.528], [6.706, 6.551, 14.976], [4.362, 2.75, 14.266], [4.876, 6.069, 15.949]]}, "structure_after_r2SCAN": {"cell_angstrom": [10.5, 10.5, 29.0], "elements": "Si O Si O O O O O O Si O O Si O O O Si O O O Si O O O Si O O O O O Si O Si Si Si Si Si Si O O O O O Si Si O O O Si O O Si O Si Si O O Si O Si O O O O Si O O O O O Si O O O O Hf O O O O Hf O O Hf O Hf Hf O O O O O Hf O Hf O Hf O Hf Hf Hf O Hf O Hf O Hf O Hf O O Hf O O Hf O Hf O O O O O O Hf Hf Hf Hf O O O O Hf O O O O O O O O O Hf O O O O O O O O O O Ti In O In In O O O Ti In In In O", "tags": "110101100111101110000000111110101111000111001001001010011001101110010001122221121222121211112112111212122211222112112211121112211222222211112212111111111111111111111", "positions_angstrom": [[8.165, 7.343, 9.366], [5.732, 0.763, 13.998], [9.562, 9.841, 6.509], [9.161, 9.403, 11.924], [8.583, 8.67, 5.901], [3.484, 4.051, 17.35], [8.091, 1.167, 12.784], [3.155, 3.699, 8.065], [9.185, 4.072, 5.805], [3.768, 5.699, 11.488], [1.518, 10.291, 9.871], [10.146, 8.881, 17.364], [5.364, 1.366, 9.581], [2.905, 9.26, 7.797], [3.573, 8.76, 10.209], [9.668, 3.788, 9.899], [2.955, 9.927, 9.256], [1.441, 1.63, 7.5], [7.373, 2.01, 5.984], [2.531, 6.176, 7.514], [7.741, 3.559, 6.436], [5.068, 5.57, 7.794], [2.299, 7.861, 5.574], [6.284, 1.317, 8.256], [10.575, 2.737, 10.705], [0.337, 3.168, 12.226], [6.635, 9.561, 12.574], [5.15, 4.91, 11.809], [8.048, 5.766, 9.137], [8.574, 0.166, 7.526], [3.403, 9.163, 15.748], [7.752, 3.458, 8.091], [3.174, 8.502, 11.738], [8.202, 4.217, 9.439], [5.847, 3.578, 11.239], [6.501, 0.735, 12.501], [7.122, 0.737, 6.999], [2.515, 6.272, 5.897], [0.587, 4.054, 7.52], [9.853, 1.251, 10.822], [1.593, 6.302, 16.151], [3.511, 5.695, 9.893], [2.121, 0.061, 5.596], [1.067, 1.28, 5.931], [7.698, 8.442, 12.212], [4.037, 5.784, 5.42], [10.129, 0.573, 5.597], [1.427, 2.775, 9.81], [3.575, 5.255, 8.349], [0.416, 9.106, 7.021], [7.332, 3.832, 10.737], [7.108, 8.424, 6.6], [9.718, 7.722, 9.333], [5.492, 5.781, 6.234], [1.964, 9.177, 6.471], [3.948, 0.685, 9.262], [3.274, 9.899, 12.571], [1.657, 3.068, 8.236], [7.347, 8.009, 8.16], [9.463, 0.542, 12.243], [5.027, 2.908, 10.016], [6.373, 9.893, 6.441], [1.579, 8.074, 11.965], [2.521, 5.007, 12.2], [9.42, 8.967, 15.826], [0.985, 2.749, 5.222], [1.237, 5.369, 5.349], [6.106, 0.731, 10.879], [6.233, 7.219, 5.968], [6.572, 4.59, 5.908], [0.334, 4.105, 5.919], [5.903, 2.585, 12.532], [8.323, 10.15, 15.617], [3.253, 7.748, 21.653], [1.49, 2.815, 23.468], [5.002, 6.634, 21.94], [6.748, 5.228, 21.454], [1.507, 6.37, 19.75], [4.956, 1.17, 19.783], [8.506, 0.008, 23.405], [6.852, -0.171, 19.36], [4.998, 2.819, 23.467], [1.497, 0.006, 23.411], [4.996, 1.384, 21.942], [10.507, 1.178, 17.671], [1.502, 6.632, 21.947], [10.198, 4.906, 19.434], [8.494, 2.818, 23.464], [5.434, 2.235, 16.025], [8.539, 6.392, 19.877], [1.507, 1.094, 19.893], [5.171, 3.889, 19.234], [10.244, 3.967, 23.042], [8.551, 7.573, 16.069], [6.882, 4.992, 19.418], [3.24, -0.029, 21.457], [10.24, 0.077, 19.233], [2.622, 10.493, 15.188], [6.44, 0.269, 15.857], [3.244, 3.966, 23.042], [3.085, -0.15, 19.314], [6.746, 2.499, 21.647], [1.408, 7.543, 18.02], [4.995, 5.258, 23.408], [1.492, 1.381, 21.94], [5.008, 8.067, 23.468], [8.479, 7.644, 18.207], [3.304, 6.536, 17.962], [6.747, 3.968, 23.036], [8.502, 8.067, 23.466], [6.753, 7.751, 21.645], [5.164, 7.628, 18.038], [5.019, 6.397, 19.777], [10.245, 5.227, 21.461], [3.271, 5.016, 19.269], [7.788, 7.348, 13.36], [10.255, 9.22, 23.037], [10.256, 7.749, 21.653], [8.523, 3.946, 19.068], [3.189, 1.277, 17.804], [6.837, 8.87, 17.809], [1.507, 8.064, 23.474], [0.326, 5.599, 13.858], [4.877, 2.309, 17.984], [1.521, 3.974, 13.552], [8.497, 1.383, 21.936], [6.755, 9.216, 23.037], [3.114, 7.87, 14.819], [1.403, 9.11, 19.305], [6.75, -0.025, 21.454], [8.493, 5.26, 23.414], [8.502, 6.634, 21.941], [4.999, 0.008, 23.41], [3.243, 2.495, 21.656], [10.251, -0.026, 21.45], [3.238, 5.223, 21.458], [10.154, 6.216, 17.86], [8.104, 4.791, 15.533], [2.91, 8.895, 17.289], [8.636, 9.138, 19.502], [1.496, 5.256, 23.418], [3.254, 9.217, 23.042], [8.453, 1.083, 19.831], [10.244, 2.502, 21.648], [4.798, 9.155, 19.286], [6.847, 6.346, 17.953], [0.91, 3.515, 15.571], [3.514, 4.507, 14.639], [5.002, 9.395, 15.995], [0.332, 0.521, 13.128], [7.477, 7.772, 10.764], [4.008, 7.18, 12.134], [2.132, 0.468, 13.503], [10.068, 5.177, 15.806], [6.507, 1.017, 17.759], [0.258, 8.884, 10.503], [1.275, 7.389, 14.015], [10.539, 8.836, 14.71], [1.411, 3.929, 18.967], [2.749, 2.167, 13.469], [3.411, 5.618, 16.068], [1.482, 2.509, 17.328], [7.048, 6.439, 15.065], [4.663, 2.72, 14.209], [5.098, 6.498, 16.055]]}, "run_times": ["melt and quench of 2 cells with the learned potential PET-MAD, 64 runs (165 atoms): 2,012 to 5,506 s each on 4 vCPUs (AMD EPYC, Intel Xeon).", "r²SCAN relaxation, 127 runs (165 atoms): 102 to 1,129 s each on 16 vCPUs (AMD EPYC, Intel Xeon).", "HSE06 single point, 4 runs (165 atoms): 474 to 1,427 s each on 16 vCPUs (AMD EPYC, Intel Xeon)."]}